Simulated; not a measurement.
{"formula": "ZrCo2", "space_group": "Fd-3m", "property": "relaxed structure and ground state", "method": {"name": "LAK", "program": "VASP 6.6.1", "in_general": "The crystal is relaxed with density functional theory in VASP, a plane-wave PAW code, using LAK, a meta-GGA functional, with spin. DFT starts from a learned potential's guess (PET-MAD or PET-OMat) where that lies near the starting structure, and from the starting structure too where the guess goes far. A few collinear magnetic orders are tried wherever a moment survives, and the relaxation keeps the starting symmetry unless such an order lowers it. All this is at 0 K, for perfectly ordered crystals, without zero-point energy, spin–orbit coupling, a Hubbard U or long-range dispersion forces. VASP gives the energies, forces and stresses, and our own optimiser moves the atoms and the cell, with the stress corrected for the finite cutoff."}, "values": {"volume_Å3_per_atom": 15.1, "density_g_per_cm3": 7.66, "formation_energy_eV_per_atom": -0.119, "band_gap_eV": 0.0, "magnetic_order": "ferrimagnetic", "net_spin_moment_μB_per_formula_unit": 2.4, "largest_atomic_spin_moment_μB": 1.85}, "structure": {"origin_choice": 2, "cell": {"a": 7.13}, "sites": [["Zr", "8a", 0.125, 0.125, 0.125], ["Co", "16d", 0.5, 0.5, 0.5]], "relaxed_in": "LAK", "starting_structure": "a measured one from the Crystallography Open Database", "before_relaxation": {"space_group": "Fd-3m", "origin_choice": 2, "cell": {"a": 6.933}, "sites": [["Zr", "8a", 0.125, 0.125, 0.125], ["Co", "16d", 0.5, 0.5, 0.5]]}}, "measured": ["Measured at an unlisted temperature: a = 6.933 Å (Journal of Alloys and Compounds 356, 69, 2003; COD 1532069). The relaxed volume is 8.8% larger."], "notes_on_the_results": {"notes": ["Relaxed ZrCo₂: space group Fd-3m, 6 atoms in the primitive cell, 15.10 Å³ per atom, 7.66 g/cm³", "Neighbours: Zr has 12 Co at 2.96 Å and 4 Zr at 3.09 Å. Co has 6 Co at 2.52 Å and 6 Zr at 2.96 Å [icosahedron].", "Formation energy: −0.119 eV per atom, from hcp Zr (space group P6_3/mmc) and ferromagnetic fcc Co (space group Fm-3m; LAK puts this form 66 meV per atom lower than hcp Co).", "Magnetism: ferrimagnetic, with a net moment of 2.40 μB per formula unit (μ₀M = 0.618 T). The moments within atomic spheres, whose radii are about 0.4 of each atom's shortest bond and so grow with it, are Zr −0.54, Co 1.85 μB.", "This is the lowest state found from seven collinear starts. On the structure relaxed from parallel spins, rougher runs with fewer k-points give the states these energies in meV per Co, by the share of Co–Co pairs that are opposed: parallel on Co with Zr opposed, 0; 1/4 at 2.52 Å and half at 4.37 Å, +61; 1/3 at 2.52 Å and 2/3 at 4.37 Å, +111; 2/3 at 2.52 Å and 2/3 at 4.37 Å, +163. With each relaxed and with the full k-points, the best other state whose large spins aren't parallel lies 24 meV per Co higher. The list leaves out further states, from +183 up.", "Band gap (LAK): none, so it is a metal. The density of states at the Fermi level, averaged over about 0.1 eV, is 0.91 per eV per atom. Its spin polarisation is 21%, in favour of the minority spin."]}, "run_times": {"this_calculation": ["VASP, LAK single point, 10 runs: from 85 s (6 atoms, 7×7×7 k-mesh, light settings) to 19 min (12 atoms, 216 k-points, spin-polarised, light settings) on 4 vCPUs (AMD EPYC), summing to 70 min.", "VASP, LAK single point, 2 runs (12 atoms, 256 k-points, spin-polarised): 8.8 min (light settings) and 20 min on 16 vCPUs (AMD EPYC).", "The learned potential PET-OMat, finite-difference Hessian to precondition DFT's relaxation, 6 runs: from 9 s to 11 s (both of those: 6 atoms) on 4 vCPUs (AMD EPYC), summing to 61 s.", "VASP, LAK relaxation (6 atoms, 6×6×6 k-mesh, spin-polarised, 5 steps): 15 min on 4 vCPUs (AMD EPYC).", "VASP, LAK relaxation, 5 runs (spin-polarised): from 6.7 min (6 atoms, 8×8×8 k-mesh, 3 steps) to 62 min (12 atoms, 108 k-points, 9 steps) on 16 vCPUs, summing to 2.1 h.", "VASP, LAK single point with band energies (6 atoms, 8×8×8 k-mesh, bands at 68 k-points, spin-polarised): 6.4 min on 16 vCPUs (AMD EPYC).", "Together these used 48 vCPU-hours."]}}